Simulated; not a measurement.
{"formula": "NaYbCu2F8", "space_group": "I422", "property": "Bader charges", "method": {"name": "r²SCAN+U (U = 3 eV on Cu), with Bader's analysis of the density", "program": "our DFT code", "known_error": "In our tests on over 100 crystals, our DFT code's and VASP's mean charges of an element differed by 0.01 e in the median, and by about 0.3 e at most, in perchlorates, where our DFT code's match a calculation with all the electrons."}, "notes": ["A Bader charge is not an oxidation state: in a salt it's usually smaller, and in an alloy it also counts how the atoms share the space.", "Our own script averages the atoms' charges, and gives any maximum of the density on a bond between two like atoms of a non-metal or metalloid to those atoms.", "The values leave out spin–orbit coupling.", "The remaining notes are on the crystal's structure and ground state.", "r²SCAN binds trivalent Yb too weakly, by about 0.6 eV for each Yb atom beyond its usual error, and divalent YbCl₂ by 0.4, in our tests against measurement. It also puts Yb's filled 4f levels too high, which narrows the gap of a compound of divalent Yb or closes it.", "Beside the open 4f shell of trivalent Ce, Eu or Yb, the gap in r²SCAN+U usually opens at the 4f levels, and was 4 to 8 times too narrow in our tests on five oxides.", "With spin–orbit coupling a gap in r²SCAN+U is usually too narrow, so it needn't be nearer the real one than the gap without.", "r²SCAN+U can choose the wrong magnetic order, or give one to a crystal that really has none."], "values": {"mean_charges_e": {"Na": 0.91, "Yb": 2.36, "Cu": 1.43, "F": -0.77}, "mean_basin_volumes_Å3": {"Na": 7.8, "Yb": 11.4, "Cu": 9.9, "F": 13.1}}, "structure": {"cell": {"a": 5.313, "c": 10.193}, "sites": [["Na", "2a", 0, 0, 0], ["Yb", "2b", 0, 0, 0.5], ["Cu", "4d", 0, 0.5, 0.25], ["F", "16k", 0.1718, 0.3066, 0.6213]], "relaxed_in": "r²SCAN+U (U = 3 eV on Cu)", "starting_structure": "a calculated one from the Alexandria database"}, "ground_state": {"method": "r²SCAN+U", "program": "our DFT code", "energy_above_hull_meV_per_atom": 0, "magnetic_order": "ferrimagnetic"}, "run_times": {"this_property": ["Our DFT code, r²SCAN+U single point with Bader charges (12 atoms, 256 k-points, spin-polarised): 2.3 min on 4 vCPUs (Intel Xeon)."]}}